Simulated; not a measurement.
{"formula": "MnS2", "space_group": "P2_1/m", "property": "relaxed structure and formation energy", "method": {"name": "r²SCAN+rVV10", "program": "dft", "known_error": "On layered crystals in our tests, it missed measured formation enthalpies by 0.08 eV per atom and volumes by 1.9% on average. Its competing phases and elements may have used any of our builds. Put on one zero, their energies agreed within 0.13 meV per atom in nine of ten, but about one magnetic run in fifty ended in another state."}, "notes": ["The hull is built from a list of measured and predicted phases of these elements, in the same method. Most of those were relaxed by a learned potential and then loosely by DFT, which in a few left the potential's cell as it was.", "In our tests the cohesive energies of 22 transition metals missed by 0.4 eV per atom on average, and a compound carries its elements' errors in proportion.", "A label such as S1 counts that element's sites, in the structure's order.", "A non-collinear magnetic order, of which none was calculated, may be lower.", "Its gap is called direct or indirect in the zone of the magnetic cell, which is twice as large as the crystal's primitive cell and folds its bands.", "Without a U, the gap in r²SCAN+rVV10 of a compound with moments on an open d shell can be several times too narrow.", "r²SCAN+rVV10 can choose the wrong magnetic order, or give one to a crystal that really has none."], "caution": "Some of these results are doubtful; see the notes after them.", "values": {"formation_energy_eV_per_atom": -0.799, "energy_above_hull_meV_per_atom": 0, "cohesive_energy_eV_per_atom": 4.0, "band_gap_eV": 0.41, "gap_is_direct": false, "least_direct_gap_eV": 0.45, "density_g_per_cm3": 3.57, "volume_Å3_per_atom": 18.48, "magnetic_order": "antiferromagnetic", "kind_of_order_is_decided_in_this_method": true, "net_moment_μB_per_formula_unit": 0.0, "dimensions_of_bonding": 2, "is_polar": false, "nearest_neighbours_Å": {"Mn–S": 2.33}, "neighbours": {"Mn": "6 S (5 at 2.33 and 1 at 2.34 Å) [MnS₆ octahedron]", "S1": "3 Mn (2 at 2.33 and 1 at 2.34 Å)", "S2": "3 Mn at 2.33 Å"}, "shortest_distances_of_other_pairs_Å": {"Mn–Mn": 3.28}, "lowest_mixture_of_other_formulas": [{"formula": "Mn3S4", "space_group": "P-1", "share_of_atoms": 0.778, "formation_energy_eV_per_atom": -0.967, "structure_is_by_analogy": true}, {"formula": "S", "share_of_atoms": 0.222}], "energy_above_that_mixture_meV_per_atom": -46}, "measured": ["Measured on MnS2 (Pa-3): band gap 2.0 eV (approximate value quoted from Zhou et al.).", "Measured on MnS2 (hauerite, Pa-3): density 3.444 g/cm³ (calculated from cell, X-ray).", "Measured on MnS2 (hauerite, Pa-3): density 3.481 g/cm³ (301 K, X-ray cell volume).", "Measured on MnS2 (hauerite, Pa-3): density 3.46 g/cm³ (from specific gravity).", "Measured on MnS2 (hauerite, Pa-3): formation enthalpy -223.8 kJ/mol (298 K).", "Measured on MnS2 (Pa-3): formation enthalpy -53.5 kcal/mol (298 K).", "Measured on MnS2 (Pa-3): formation enthalpy -0.7735 eV/atom (298 K).", "Measured on MnS2 (Pa-3): volume 18.76 Å³/atom (diffraction)."], "structure": {"cell": {"a": 5.745, "b": 3.342, "c": 6.084, "beta": 108.36}, "sites": [["Mn", "2e", 0.2455, 0.25, 0.4991], ["S", "2e", 0.5095, 0.25, 0.2749], ["S", "2e", 0.9934, 0.25, 0.7332]], "relaxed_in": "r²SCAN+rVV10", "before_relaxation": {"source": "a calculated one from the Alexandria database", "space_group": "P-1", "cell": {"a": 6.127, "b": 6.209, "c": 6.871, "alpha": 72.92, "beta": 77.25, "gamma": 60.91}, "sites": [["Mn", "2i", 0.0074, 0.2895, 0.0028], ["Mn", "2i", 0.4415, 0.3086, 0.0086], ["S", "2i", 0.1207, 0.3704, 0.2473], ["S", "2i", 0.1598, 0.8625, 0.1697], ["S", "2i", 0.346, 0.6577, 0.7751], ["S", "2i", 0.3717, 0.1192, 0.8094]]}}, "notes_on_the_results": {"notes": ["DFT reaches this structure both by itself and after a learned potential has taken the relaxation's first steps. No distortion of lower symmetry was looked for, except any that an order of spins or orbitals brings, so the crystal may be unstable against one.", "The crystal's structure is within 0.1 Å of space group R-3m.", "The crystal's relaxation began in space group P-1 with 12 atoms in the primitive cell, and ended within 0.03 Å of the higher symmetry of space group P2_1/m.", "Through its 6 S, Mn shares edges with 6 Mn.", "The strongest bonds, judged by their lengths, form layers, and the shortest contact between those is S–S at 3.63 Å.", "The formation energy is relative to antiferromagnetic δ-Mn (lower in r²SCAN+rVV10 than its usual form) and orthorhombic S₈.", "Another structure of this formula, one built by analogy with a form of VS₂, in space group P-3m1, lies 1 meV per atom below the crystal, which counts as a tie, and has nearly the same volume."]}, "run_times": {"relaxation_and_ground_state": ["The learned potential PET-OMat, first guess at the structure, which DFT may not use (12 atoms): 8 s on 4 vCPUs (AMD EPYC).", "r²SCAN+rVV10 single point, 29 runs (spin-polarised): from 3 s (12 atoms, 4×4×4 k-mesh, light settings) to 29 s (12 atoms, 168 k-points) on 16 vCPUs, summing to 4.9 min.", "r²SCAN+rVV10 relaxation, 10 runs (spin-polarised): from 7 s (12 atoms, 48 k-points, 2 steps) to 34 s (24 atoms, 60 k-points, 6 steps) on 16 vCPUs, summing to 3.3 min.", "r²SCAN+rVV10 relaxation, with its SCF unconverged (12 atoms, 80 k-points, spin-polarised): 90 s on 16 vCPUs (Intel Xeon).", "r²SCAN+rVV10 relaxation (12 atoms, 80 k-points, spin-polarised, 9 steps): 7.4 min on 16 vCPUs (Intel Xeon).", "r²SCAN+rVV10 single point with band energies, 2 runs (12 atoms, 168 k-points, spin-polarised): 8 s (bands at 22 k-points) and 21 s (bands at 261 k-points) on 16 vCPUs (Intel Xeon).", "Together these used 4.7 vCPU-hours."]}}